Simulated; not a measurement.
{"formula": "La2O2(O2)", "space_group": "C2/m", "property": "large polarons", "method": {"name": "r²SCAN, by Fröhlich's model and Feynman's solution of it, from the band masses, the Born charges and the vibrations at Γ", "program": "dft", "known_error": "In our tests on six simple semiconductors and halides, the electrons' coupling lay within 20% of the value that follows from measurements in five (listed by Devreese, arXiv:cond-mat/0004497) and was half of it in CuCl (whose measured phonon we took from memory), and holes, edges of d or f bands and compounds of Pb, Bi or Po weren't tested."}, "notes": ["Masses are in electron masses, at the polar phonons' energy from each band edge, and α is the Fröhlich coupling. The model leaves out short-range forces, which can trap a carrier whatever its α.", "Here k is in the reciprocal vectors of the cell that is given.", "The remaining notes are on the crystal's structure and ground state.", "The gap in r²SCAN is typically 20 to 30% too narrow, by our tests."], "caution": "The crystal's structure or ground state is in some doubt; see the notes after the results.", "values": {"electron_frohlich_coupling": 2.63, "electron_polaron_binding_meV": 163, "electron_polaron_mass_m_e": 1.7, "hole_frohlich_coupling": 4.37, "hole_polaron_binding_meV": 280, "hole_polaron_mass_m_e": null, "mean_longitudinal_polar_phonon_meV": 60}, "structure": {"cell": {"a": 6.339, "b": 4.373, "c": 6.587, "beta": 93.94}, "sites": [["La", "4i", 0.1978, 0, 0.7335], ["O", "4g", 0, 0.3312, 0], ["O", "4i", 0.1787, 0, 0.3673]], "relaxed_in": "r²SCAN", "starting_structure": "a calculated one from the Alexandria database"}, "ground_state": {"method": "r²SCAN", "program": "dft", "energy_above_hull_meV_per_atom": 37, "magnetic_order": "none"}, "notes_on_the_results": {"notes": ["ε∞ is 4.18 and ε₀ is 16.0, and 1/ε∞ − 1/ε₀, as a mean over directions, is 0.176. The longitudinal polar modes that screen most lie between 52 and 66 meV.", "Electrons, at a point near k = (0, 0.53, 0): the conductivity mass is 0.90, and α uses ⟨√m⟩² = 0.96. Summed over the polar modes, α is 2.63, and with a mean phonon of 60 meV the length √(ħ/2mω) is 8.1 Å. The polaron is bound by 163 meV, and its mass is 1.7. With the band's anisotropy, the coupling adds to the polaron's mass, to first order, as α = 2.99 would in a round band. By direction and band, the masses run from about 0.49 to 2.6 or more, so one mass stands for them only roughly.", "Holes, at the zone-boundary point k = (1, 0, 0): the conductivity mass is 2.4, and α uses ⟨√m⟩² = 2.7. Summed over the polar modes, α is 4.37, and with a mean phonon of 60 meV the length √(ħ/2mω) is 4.9 Å. The polaron is bound by 280 meV, and its mass is 11. With the band's anisotropy, the coupling adds to the polaron's mass, to first order, as α = 5.76 would in a round band. By direction and band, the masses run from about 1.0 to 18 or more, so one mass stands for them only roughly. The polaron's mass counts as no value, since at so strong a coupling it rises steeply with any error in α, and the carrier may trap itself. Many carriers would lie further from the edge than the band was followed, so the conductivity mass and the polaron's mass are rough. Another valley at a point near k = (0, 0.56, 0), 0.10 eV further from the gap, is left out.", "Each band within 0.12 eV of an edge is calculated out to 0.4 Å⁻¹ from it, and interpolated smoothly between the calculated directions. The conductivity mass is from the carriers' mean squared speed in those bands, by Boltzmann's weights. Their kT is set to two fifths of the phonons' energy, so that a parabolic band's current would be carried at that energy.", "For the coupling and the range of masses, a band is taken as a parabola in each direction, which understates α and the polaron's mass where it flattens further out. Where it doesn't reach the phonons' energy, the parabola is fitted where it comes nearest to that, and is rough. In the coupling, a split-off band counts by its Boltzmann factor at 300 K, or is left out if it's over 0.04 eV away and flat in some direction. A polaron's mass is the conductivity mass times the factor that Feynman's whole solution gives for the ellipsoid that best fits its band.", "The remaining notes are on the crystal's structure and ground state.", "The crystal lies 37 meV per atom above another structure of this formula, one built by analogy with a form of NdO₂, in space group C2/m too but with its atoms arranged differently."]}, "run_times": {"this_property": ["r²SCAN DFPT Γ-point phonons, permittivity and Born charges with their ground state (6 atoms, 108 k-points, further k-points of its own for the field's response): 11 s on 16 vCPUs (AMD EPYC).", "r²SCAN single point with band energies, 6 runs (6 atoms, 108 k-points): from 5 s (bands at 1 k-point) to 9 s (bands at 197 k-points) on 4 vCPUs (AMD EPYC), summing to 40 s.", "r²SCAN single point with band energies (6 atoms, 108 k-points, bands at 15 k-points): 7 s on 4 vCPUs (Intel Xeon).", "Together these used 6.1 vCPU-minutes."]}}